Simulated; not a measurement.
{"formula": "Sc3AgAu2", "space_group": "P4/mmm", "property": "vacancy", "of": {"defect": "Au vacancy", "charge": 0}, "method": {"name": "r²SCAN supercell, relaxed in a fixed cell", "program": "dft", "known_error": "In 25 pure metals the vacancy's energy was 0.3 eV from the measured one on average and up to 1.1 eV off; no alloy or metallic compound was checked, and of magnetic compounds only two oxides, whose O vacancies were 0.3 and 0.9 eV too high."}, "notes": ["It is in a supercell of 48 atoms that repeats every 9.6 Å.", "In the compound the chemical potential of Au is at most its element's, and wherever it is lower, the vacancy costs less by as much.", "The values leave out spin–orbit coupling."], "caution": "Some of these results are doubtful; see the notes after them.", "structure": {"cell": {"a": 3.401, "c": 10.134}, "sites": [["Sc", "1a", 0, 0, 0], ["Sc", "2g", 0, 0, 0.3295], ["Ag", "1d", 0.5, 0.5, 0.5], ["Au", "2h", 0.5, 0.5, 0.1668]], "relaxed_in": "r²SCAN", "starting_structure": "a calculated one from the Alexandria database"}, "values": {"formation_energy_with_its_atom_put_in_its_element_eV": 2.14, "the_same_with_no_atom_moved_eV": 2.22, "element_as": "fcc Au (space group Fm-3m)", "change_of_net_moment_muB": 0.0}, "ground_state": {"method": "r²SCAN", "program": "dft", "energy_above_hull_meV_per_atom": 16, "magnetic_order": "none"}, "notes_on_the_results": {"notes": ["Relaxing moves the nearest atoms: 8 Sc by 0.03 Å inwards; 1 Ag by 0.07 Å outwards; 5 Au by between 0.09 Å inwards and 0.04 Å outwards.", "One Au lies 7.6 Å away, about as far as the supercell reaches, yet its bond to one Au, which is 6.8 Å from the defect, goes from 3.38 to 3.51 Å. So the distortion may be that of the defect and its copies together, and a lone one's may differ. A learned potential (PET-OMat) gave DFT its first guess, and found no other low minimum by pushing the atoms around this vacancy."]}, "run_times": {"this_property": ["The learned potential PET-OMat, relaxations of a supercell with a vacancy (47 atoms, 1 defect position): 20 s on 16 vCPUs (AMD EPYC).", "r²SCAN relaxation in a fixed cell, 2 runs (3×3×3 k-mesh, 5 steps): 37 s (47 atoms) and 43 s (48 atoms) on 16 vCPUs (AMD EPYC).", "r²SCAN single point, 4 runs (47 atoms): from 25 s (3×3×3 k-mesh) to 77 s (150 k-points) on 16 vCPUs (AMD EPYC), summing to 3.7 min.", "r²SCAN single point, 2 runs (6 atoms): 4 s (216 k-points) and 9 s (1,200 k-points) on 4 vCPUs (AMD EPYC).", "Together these used 86 vCPU-minutes.", "Its runs, timed or not, include those on the perfect crystal, but not any shared ones behind its element's energy."]}}